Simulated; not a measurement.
{"formula": "In2Ga3As3S3", "space_group": "Pmm2", "property": "orbital make-up of the electronic states", "method": {"name": "r²SCAN+rVV10, with Löwdin's projections of the states", "program": "our DFT code", "known_error": "In our tests on 61 crystals, our DFT code and VASP agreed within 0.05 eV on a centre and 1 point on a share nine times in ten, but another choice of orbitals often changes a share by 10 to 60% of itself, and typically moves a centre by 0.1 eV, or by 0.3 for an early metal's d and 0.7 for a metal's p."}, "notes": ["Our DFT code projects the states on free atoms' orbitals, made orthogonal by Löwdin's method, and our own script averages over energy, so counts and shares are approximate.", "A shell's centre is the mean energy of the middle 80% of its filled states, over all its element's atoms, and its marks are the means around their 10% and 90% points. Its count includes its share of the bonds, so a formally empty shell has one too.", "Energies are from the valence-band top, and states are counted down to −17 eV. A shell may have gaps between its marks, so its centre is a mean and needn't be a level. Weight in a distant band can pull a mark far out, and the centre too.", "The shares of the highest filled and the lowest empty state are means over any states that are degenerate with them. Those within 0.3 eV can differ, since a flatter band nearby can outweigh that state.", "The rest of the states lies in shells that aren't named, such as most elements' outer s, or in no orbital, as between the atoms.", "These states are calculated without spin–orbit coupling, which would split In 5p.", "The remaining notes are on the crystal's structure and ground state.", "The gap in r²SCAN+rVV10 is typically 20 to 30% too narrow, by our tests."], "caution": "Some of these results are doubtful; see the notes after them.", "structure": {"cell": {"a": 3.981, "b": 12.082, "c": 5.595}, "sites": [["In", "2g", 0, 0.3412, 0], ["Ga", "1a", 0, 0, 0.0314], ["Ga", "2h", 0.5, 0.1656, 0.5267], ["As", "1c", 0.5, 0, 0.7796], ["As", "2g", 0, 0.1656, 0.2763], ["S", "1b", 0, 0.5, 0.2558], ["S", "2h", 0.5, 0.3339, 0.7208]], "relaxed_in": "r²SCAN+rVV10", "starting_structure": "a calculated one, made by putting other elements into a structure from the Materials Project or the Crystallography Open Database and relaxing it with the learned potential PET-OMat"}, "values": {"filled_shells": {"In 5s": {"electrons_per_atom": 1.0, "centre_eV": -6.19, "lower_mark_eV": -12.5, "upper_mark_eV": -3.3}, "In 5p": {"electrons_per_atom": 1.5, "centre_eV": null, "lower_mark_eV": null, "upper_mark_eV": -1.5}, "Ga 4s": {"electrons_per_atom": 1.0, "centre_eV": -7.08, "lower_mark_eV": -12.2, "upper_mark_eV": -3.7}, "Ga 4p": {"electrons_per_atom": 1.8, "centre_eV": null, "lower_mark_eV": null, "upper_mark_eV": -1.4}, "As 4s": {"electrons_per_atom": 1.4, "centre_eV": -10.83, "lower_mark_eV": -12.7, "upper_mark_eV": -6.5}, "As 4p": {"electrons_per_atom": 3.7, "centre_eV": -2.85, "lower_mark_eV": -6.3, "upper_mark_eV": -0.9}, "S 3p": {"electrons_per_atom": 4.6, "centre_eV": -2.63, "lower_mark_eV": -5.6, "upper_mark_eV": -0.8}}, "shares_within_0.3_eV_of_the_valence_band_top_percent": {"S 3p": 82, "As 4p": 12, "Ga 4p": 2, "In 5p": 2, "the rest": 2}, "shares_within_0.3_eV_of_the_conduction_band_bottom_percent": {"In 5s": 27, "Ga 4s": 22, "S 3p": 18, "As 4s": 14, "As 4p": 4, "In 5p": 3, "Ga 4p": 2, "the rest": 11}, "shares_of_the_highest_filled_state_percent": {"S 3p": 65, "As 4p": 29, "Ga 4p": 4, "In 5p": 1, "the rest": 2}, "shares_of_the_lowest_empty_state_percent": {"In 5s": 30, "Ga 4s": 25, "S 3p": 17, "As 4s": 16, "In 5p": 1, "the rest": 11}}, "ground_state": {"method": "r²SCAN+rVV10", "program": "our DFT code", "energy_above_hull_meV_per_atom": 35, "magnetic_order": "none"}, "notes_on_the_results": {"notes": ["Part of In 5p lies far down, among the s bands, which pull its lower mark down to −12.7 eV, and can pull its centre too, which comes out at −5.22 eV, so neither is given as a value.", "Part of Ga 4p lies far down, among the s bands, which pull its lower mark down to −11.7 eV, and can pull its centre too, which comes out at −4.74 eV, so neither is given as a value.", "At the conduction-band bottom the band is so light that few k-points lie near it, so the shares within 0.3 eV of it may be off by 10 points."]}, "run_times": {"this_property": ["Our DFT code, r²SCAN+rVV10 single point with density of states (11 atoms, 105 k-points, 700-point k-mesh for the density of states): 34 s on 16 vCPUs (AMD EPYC)."]}}